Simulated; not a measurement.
{"formula": "PbH3SBr3", "space_group": "Cm", "property": "refractive index and optical absorption", "method": {"name": "r²SCAN+rVV10 by independent particles, moved to HSE06's gap, without excitons, local fields, phonons or spin–orbit coupling", "program": "dft", "known_error": "In our tests on 54 crystals with direct gaps over 1.2 eV, it missed the refractive index measured below the gap by 3% on average, while Abbe numbers were about a quarter too high, and absorption near the edge was often only half the measured."}, "notes": ["Local fields would lower the index and the absorption most for light polarised perpendicular to its layers. In our tests on four layered semiconductors, that index less the one within the layers was 0.2 to 0.6 too high, so a large birefringence may be half the real one, and a small one many times too small or of the wrong sign. If p, d or f levels of Pb form a band edge, spin–orbit coupling mixes them, which can brighten a weak or forbidden transition, though not one that parity forbids, and can shrink the spread between polarisations.", "The onsets share the error of HSE06's gap. In our tests on 56 compounds of Tl, Pb or Bi, HSE06 without spin–orbit coupling missed the measured gap by 0.5 eV on average, and was usually too wide.", "If this is a halide perovskite, its gap with the coupling is far too narrow: in our tests by 0.5 eV with germanium, and in static cubic cells by 1.1 to 2.1 with tin and 1.5 with lead.", "Coordinates of k are in the reciprocal axes of the conventional cell.", "The remaining notes are on the crystal's structure and ground state.", "Without spin–orbit coupling, the gap in r²SCAN+rVV10 of a halide of Tl or Pb is typically about 10% too narrow.", "With spin–orbit coupling a gap in r²SCAN+rVV10 is usually too narrow, so it needn't be nearer the real one than the gap without."], "caution": "Some of these results are doubtful; see the notes after them.", "structure": {"cell": {"a": 14.215, "b": 4.518, "c": 11.42, "beta": 90.95}, "sites": [["Pb", "2a", 0, 0, 0], ["Pb", "2a", 0.0073, 0, 0.4964], ["H", "2a", 0.2737, 0, 0.8849], ["H", "2a", 0.6925, 0, 0.3588], ["H", "4b", 0.2983, 0.2839, 0.2892], ["H", "4b", 0.3023, 0.2161, 0.7393], ["S", "2a", 0.2385, 0, 0.7701], ["S", "2a", 0.7374, 0, 0.2511], ["Br", "2a", 0.0654, 0, 0.25], ["Br", "2a", 0.3579, 0, 0.0504], ["Br", "2a", 0.3664, 0, 0.45], ["Br", "2a", 0.6311, 0, 0.9432], ["Br", "2a", 0.6458, 0, 0.5426], ["Br", "2a", 0.9349, 0, 0.7447]], "relaxed_in": "r²SCAN+rVV10", "starting_structure": "a calculated one from the Alexandria database"}, "values": {"refractive_index_at_long_wavelengths": 2.09, "electronic_permittivity": 4.37, "refractive_index_at_589_nm": 2.19, "refractive_index_at_589_nm_by_polarisation": {"nearly perpendicular to the bc plane": 2.14, "along b": 2.19, "at 3° from c": 2.23}, "birefringence_at_long_wavelengths": 0.068, "birefringence_at_589_nm": 0.092, "abbe_number": 16, "onset_of_direct_absorption_at_1_per_μm_eV": 3.77, "onset_above_band_gap_eV": 0.23, "onset_of_direct_absorption_at_10_per_μm_eV": 3.94, "direct_absorption_at_589_nm_per_μm": 0, "efficiency_of_an_ideal_solar_cell_0.5_μm_thick_by_direct_absorption_percent": 0.3}, "ground_state": {"method": "r²SCAN+rVV10", "program": "dft", "energy_above_hull_meV_per_atom": 20, "magnetic_order": "none"}, "notes_on_the_results": {"notes": ["Every transition is moved up by 0.46 eV, which makes the least direct gap 3.72 eV, as in HSE06. The band gap in HSE06 is 3.54 eV, and without phonons nothing is absorbed between the two.", "The transition across r²SCAN+rVV10's least direct gap, at the zone-boundary point k = (1, 0, 0), is weak: its Kane energy 2|p|²/m is 0.77 eV, as a mean over polarisations. The first transition at that point whose mean Kane energy is 1 eV or more lies 0.15 eV higher.", "Some polarisation reaches 1 per μm at 3.74 eV, and at 4.16 eV all of them do, a spread of 0.41 eV. The first polarisation lies at 35° from a and the last along b, 90° apart.", "Up to 11 eV, the mean ε₂, smoothed by 0.1 eV, has a peak of 8.9 at 5.9 eV.", "Spin–orbit coupling, which is left out, narrows the least direct gap by 0.79 eV, and may move the onsets by as much. A solar cell's efficiency could be far from this one."]}, "run_times": {"this_property": ["HSE06 single point with band energies (16 atoms, 16 k-points, bands at 7 k-points): 27 s on 16 vCPUs (Intel Xeon).", "r²SCAN+rVV10 single point with independent-particle optics (16 atoms, 48 k-points, 113 bands, k·p interpolation between the k-points): 1.8 min on 4 vCPUs (Intel Xeon).", "r²SCAN+rVV10 single point with independent-particle optics (16 atoms, 48 k-points, 1 k-point for the optics, 31 empty bands): 81 s on 4 vCPUs (Intel Xeon).", "Together these used 20 vCPU-minutes."]}}